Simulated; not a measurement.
{"formula": "NdNiP", "space_group": "P6_3/mmc", "property": "plasma frequency and Fermi velocity", "method": {"name": "r²SCAN", "program": "Our DFT code and BoltzTraP2 26.3.1", "known_error": "In our tests on 28 metals, its plasma frequencies missed the measured ones by 13% in the median and were mostly too high, most of all in the magnets Fe and FeSn, at 1.7 and 2.6 times the measured."}, "notes": ["BoltzTraP2 interpolated the bands from 540 irreducible k-points. The sums over the Fermi surface are at 300 K, without spin–orbit coupling. The plasma frequency is Drude's, unscreened. All electrons are taken to have one mean free path λ, which isn't calculated. Correlations that make electrons heavier are left out.", "The remaining notes are on the crystal's structure and ground state.", "Nd is calculated as trivalent, with its 4f electrons held in the core, so their moment and levels are left out. Its PAW file is pslibrary's, regenerated with an added f projector that was set by agreement with VASP."], "values": {"plasma_frequency_eV": 3.1, "rms_fermi_velocity_1e5_m_per_s": 3.23, "resistivity_times_mean_free_path_1e-16_ohm_m2": 17.9, "lowest_plasma_frequency_eV": 2.1, "highest_plasma_frequency_eV": 3.5, "resistivity_times_mean_free_path_along_best_axis_1e-16_ohm_m2": 14.7, "resistivity_times_mean_free_path_along_worst_axis_1e-16_ohm_m2": 31.1}, "structure": {"cell": {"a": 3.947, "c": 16.257}, "sites": [["Nd", "2a", 0, 0, 0], ["Nd", "2b", 0, 0, 0.25], ["Ni", "4f", "1/3", "2/3", 0.1246], ["P", "4f", "1/3", "2/3", 0.6251]], "relaxed_in": "r²SCAN", "starting_structure": "a calculated one from the Materials Project"}, "ground_state": {"method": "r²SCAN", "program": "our DFT code", "energy_above_hull_meV_per_atom": 10, "magnetic_order_without_4f_moments": "none"}, "notes_on_the_results": {"notes": ["The plasma frequency is 3.50 eV in the ab plane and 2.10 along c, with a root mean square of 3.10. On their own k-mesh, these sums have 0.65 states per eV and atom at the Fermi level.", "The resistivity times λ is 14.7 × 10⁻¹⁶ Ω m² in the ab plane and 31.1 along c, with a harmonic mean of 17.9.", "The remaining notes are on the crystal's structure and ground state.", "The crystal lies 10 meV per atom above another structure of this formula, in space group P6_3/mmc too but with its atoms arranged differently."]}, "run_times": {"this_property": ["Our DFT code, r²SCAN single point with band energies (12 atoms, 300 k-points, bands at 38 k-points): 14 s on 4 vCPUs (AMD EPYC).", "Our DFT code, r²SCAN single point with band energies, 6 runs (12 atoms, 300 k-points): from 9 s (bands at 99 k-points) to 26 s (bands at 320 k-points) on 16 vCPUs (AMD EPYC), summing to 1.9 min.", "BoltzTraP2, band interpolation and Boltzmann transport, 4 runs (12 atoms, 12 bands): from 3 s (38 irreducible k-points) to 5 s (540 irreducible k-points) on 4 vCPUs (AMD EPYC), summing to 16 s.", "Together these used 33 vCPU-minutes."]}}